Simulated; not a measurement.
{"formula": "La2OsAgC", "space_group": "P4/mmm", "property": "optical response and colour of a metal", "method": {"name": "r²SCAN", "program": "dft", "known_error": "In our tests on 21 metals, its reflectance near 633 nm missed the measured one by 4 percentage points in the median, but by 19 to 28 in copper, TiN and AuAl₂, and in an earlier test by 38 in VN."}, "notes": ["The spectrum is that of independent particles, without local fields or spin–orbit coupling. The free electrons' damping isn't calculated, but taken as 0.1 eV. The transitions between bands are smeared by 0.1 eV, and their lifetimes, which would smooth peaks and dips, are left out.", "A reflectance is a flat surface's at normal incidence, and the colour is that of its mirror reflection in daylight. They and ε are means over polarisations. The film is free-standing and has that mean ε, and the sunlight is AM1.5G. The sphere is far smaller than the wavelength, and a value for a range is a mean over photon energy.", "r²SCAN puts the filled d bands of Ag too high, so any transitions from them begin too low, in a true metal by some tenths of an eV. r²SCAN misplaces the f levels of La, so the transitions from or to them are unreliable.", "The lowest plasmon is taken as the first energy at which ε₁ rises through zero with an ε₂ under 2, or under 5 if that zero is sharp. The strongest peak of energy loss can lie far higher. Over 8 eV ε₁ often grazes zero, so the plasmon can be many eV wide, and another zero could have counted. Its energy hasn't been tested against measurement."], "structure": {"cell": {"a": 5.368, "c": 3.9}, "sites": [["La", "2e", 0, 0.5, 0.5], ["Os", "1a", 0, 0, 0], ["Ag", "1c", 0.5, 0.5, 0], ["C", "1b", 0, 0, 0.5]], "relaxed_in": "r²SCAN", "starting_structure": "a calculated one from the Open Quantum Materials Database"}, "values": {"unscreened_plasma_energy_of_free_electrons_eV": 4.24, "least_unscreened_plasma_energy_over_polarisations_eV": 3.68, "polarisation_of_plasmon_and_onset": "along c", "lowest_plasmon_eV": 8.22, "interband_onset_eV": null, "reflectance_percent": {"450 nm": 45, "550 nm": 49, "633 nm": 59, "650 nm": 58}, "permittivity_at_633_nm": {"ε1": -5.6, "ε2": 19}, "interband_ε2": {"0.5 eV": 20, "0.75 eV": 14, "1 eV": 21, "1.25 eV": 22, "1.5 eV": 21, "2 eV": 17, "3 eV": 9.7, "5 eV": 5.9}, "plasmonic_quality_−ε1/ε2_at_633_nm": 0.29, "colour_CIELAB": {"L*": 77, "a*": 6, "b*": 7, "C*": 9}, "sunlight_absorbed_by_an_opaque_piece_percent": 47, "daylight_through_a_10_nm_film_percent": 34, "width_of_hyperbolic_range_eV": 0.0, "absorption_of_a_small_sphere_in_water_um2_per_um3": {"400 to 700 nm": 21, "700 to 1350 nm": 6.0}, "mean_interband_ε2_from_800_to_2500_nm": 19}, "ground_state": {"method": "r²SCAN", "program": "dft", "energy_above_hull_meV_per_atom": 1, "magnetic_order": "none"}, "notes_on_the_results": {"notes": ["The free electrons' plasma energy is 4.24 eV (3.7 across c and 5.2 along c). The plasmon is given for light polarised along c, where the crystal conducts best. That polarisation's ε₁ first rises through zero at 1.04 eV, but with an ε₂ of 25 that is too damped to count as a plasmon. The lowest zero that is sharp, or has little loss, is the plasmon at 8.22 eV.", "Up to 8 eV, the mean ε₂ of the transitions between bands has local peaks of 22 at 1.3 eV and 7.5 at 6.3 eV. For light polarised along c, the ε₂ of the transitions between bands is already over 1 at 0.3 eV, the lowest energy that is looked at, so no onset is given. A clear window, in which it stays under 1 just above the plasmon, is looked for only where the plasmon lies under 5 eV.", "At 633 nm, depending on the polarisation, it reflects 57% across c and 63% along c, a contrast of 6 points.", "The absorption of a small sphere of it in water has no strong, clear peak between 0.5 and 5 eV, but rises to 56 μm² per μm³ by 5 eV. The sphere's plasmon needs ε₁ near −3.5 and a small ε₂.", "From 2.32 eV to 2.95 eV, ε₁ is negative for one polarisation and positive for another, and that is the widest of several such stretches. But to count as hyperbolic it has to be larger in size than ε₂ in both, and no such range is 0.05 eV wide. Within that stretch it comes nearest at 2.64 eV, where ε is 2.3 + 11i across c and −4.0 + 9.3i along c."]}, "run_times": {"this_property": ["r²SCAN single point with independent-particle optics (5 atoms, 504 k-points, 252-point k-mesh for the optics, 95 bands, k·p interpolation between the k-points): 27 s on 4 vCPUs (AMD EPYC)."]}}